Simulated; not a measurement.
{"formula": "Ag3SnBr2F6", "space_group": "C2/m", "property": "orbital make-up of the electronic states", "method": {"name": "r²SCAN, with Löwdin's projections of the states", "program": "our DFT code", "known_error": "In our tests on 61 crystals, our DFT code and VASP agreed within 0.05 eV on a centre and 1 point on a share nine times in ten, but another choice of orbitals often changes a share by 10 to 60% of itself, and typically moves a centre by 0.1 eV, or by 0.3 for an early metal's d and 0.7 for a metal's p."}, "notes": ["Our DFT code projects the states on free atoms' orbitals, made orthogonal by Löwdin's method, and our own script averages over energy, so counts and shares are approximate.", "A shell's centre is the mean energy of the middle 80% of its filled states, over all its element's atoms, and its marks are the means around their 10% and 90% points. Its count includes its share of the bonds, so a formally empty shell has one too.", "What a shell has below the lowest energy that is counted, as in the 2s bands of N, O and F, is left out, so its count can be short.", "Energies are from the Fermi level, and states are counted down to −12 eV, or −17 for Sn 5s. A shell may have gaps between its marks, so its centre is a mean and needn't be a level. Weight in a distant band can pull a mark far out, and the centre too.", "Densities of states are of both spins, and are converged to about 5%, except beside narrow peaks and in dips. Those at the Fermi level are averaged over about 0.1 eV, so beside a steep edge they take in its tail.", "The rest of the states lies in shells that aren't named, such as most elements' outer s, or in no orbital, as between the atoms. Most metals' empty p shells aren't projected on, so their neighbours' counts and shares take in part of that weight.", "These states are calculated without spin–orbit coupling, which would split Br 4p and Sn 5p.", "The remaining notes are on the crystal's structure and ground state.", "Without a U, r²SCAN can turn an insulating oxide or halide with moments into a metal.", "r²SCAN can give a metal moments that are too large, or that the real one lacks, and can choose the wrong order."], "caution": "The crystal's structure or ground state is in some doubt; see the notes after the results.", "structure": {"cell": {"a": 13.202, "b": 6.609, "c": 4.932, "beta": 88.42}, "sites": [["Ag", "2a", 0, 0, 0], ["Ag", "4f", 0.25, 0.25, 0.5], ["Sn", "2d", 0, 0.5, 0.5], ["Br", "4i", 0.1884, 0, 0.1377], ["F", "4i", 0.3714, 0, 0.7124], ["F", "8j", 0.0605, 0.2834, 0.723]], "relaxed_in": "r²SCAN", "starting_structure": "a calculated one from the Alexandria database"}, "values": {"filled_shells": {"Ag 4d": {"electrons_per_atom": 9.8, "centre_eV": -2.21, "lower_mark_eV": -4.0, "upper_mark_eV": -1.0}, "Sn 5s": {"electrons_per_atom": 0.5, "centre_eV": -7.61, "lower_mark_eV": -7.7, "upper_mark_eV": -6.5}, "Sn 5p": {"electrons_per_atom": 0.7, "centre_eV": -5.25, "lower_mark_eV": -5.6, "upper_mark_eV": -3.1}, "Br 4p": {"electrons_per_atom": 5.4, "centre_eV": -2.4, "lower_mark_eV": -4.6, "upper_mark_eV": -0.4}, "F 2p": {"electrons_per_atom": 5.6, "centre_eV": -3.9, "lower_mark_eV": -5.7, "upper_mark_eV": -2.4}}, "states_at_the_fermi_level_per_eV_per_atom": 0.39, "mean_states_per_eV_per_atom_in_ranges_from_the_fermi_level": {"−1.5 to 0 eV": 0.65, "−0.3 to 0 eV": 0.52, "0 to 0.3 eV": 0.26, "0 to 1.5 eV": 0.055}, "shares_at_the_fermi_level_percent": {"Ag 4d": 46, "Br 4p": 40, "F 2p": 8, "the rest": 6}, "states_at_the_fermi_level_per_eV_per_atom_of_its_element": {"Ag 4d": 0.71, "Sn 5s": 0.003, "Sn 5p": 0.009, "Br 4p": 0.93, "F 2p": 0.063}}, "ground_state": {"method": "r²SCAN", "program": "our DFT code", "energy_above_hull_meV_per_atom": 4, "magnetic_order": "ferromagnetic", "kind_of_order_is_decided_in_this_method": false}, "notes_on_the_results": {"notes": ["Within 1.5 eV of the Fermi level the density of states, per eV and atom and averaged over about 0.1 eV, is highest (1.67) at the lower end of that range. Within 1.5 eV of the Fermi level it is lowest (0.000) at the upper end of that range.", "The remaining notes are on the crystal's structure and ground state.", "The magnetic order is undecided, since the lowest states are too close to rank with confidence.", "The ground state's Fermi level lies about 0.5 eV below a gap of about 2.0 eV, with 1 hole between them for every 12 atoms."]}, "run_times": {"this_property": ["Our DFT code, r²SCAN single point with density of states (12 atoms, 252 k-points, 1,573-point k-mesh for the density of states, spin-polarised): 2.2 min on 16 vCPUs (Intel Xeon)."]}}